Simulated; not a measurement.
{"material": "amorphous SiO₂/largely crystalline HfO₂ with an oxide layer of Ba", "family": "dipole layers between amorphous silica and largely crystalline hafnia", "design": {"dopant": "Ba", "codopant": null, "share": 50}, "added_cations_1e14_per_cm2": {"Ba": 7.26}, "method": "Learned potentials made this structure. NEP89 quenched the two films, and PET-MAD relaxed them, and then, with every mass set to 25 u, melted the middle of the stack at 5000 K, held it at 3200 K for 4.5 ps, cooled it to 1400 K in 9 ps and then to 100 K, and relaxed it. r²SCAN at 500 eV (PAW, Γ point, dipole correction) then relaxed it for up to 12 steps, towards 0.12 eV/Å. Atoms tagged 0 stayed where the potentials put them, and those tagged 2 moved as one body. The undoped stacks' and crystalline oxides' values were calculated beforehand in the DFT code, with the same PAW files. A threshold shift is the vacuum step of a blank, which is the same stack with a layer of HfO₂, less this stack's.", "check_against_measurements": "This method missed its check: for six elements, differences between mean shifts were 0.32 V off, where 0.25 was allowed and predicting no change gives 0.44. That supports a large change's direction, and not its size. The other quantities are unchecked. No measured shift was compared for Ba.", "limits": "There is no silicon channel, gate metal or fixed charge, and the layer was put at the interface by hand. The potentials have no explicit long-range electrostatics. PET-MAD's energies favour large dipoles more than r²SCAN's do, so it probably exaggerates differences between layers. The slab's free faces can set its gap. The melt's height is fixed by an assumed volume for each oxide, which the added thickness mostly repeats.", "note": "This is one small glass. Its step scatters from glass to glass by 0.6 to 1.2 V, depending on the layer, so only the mean of many is a prediction. A state's shares are as the DFT code divides it among the atoms, and another division would give other shares.", "zero_of_the_shifts": "The blank only adds HfO₂ to HfO₂, which should shift nothing, yet its vacuum step lies 0.26 ± 0.05 V from that of the stack with no layer, for an unknown cause. So the zero of these shifts is unsure by about that much, and those from the blank were mostly more negative than the measured ones.", "threshold_shift_of_all_cells_V": {"mean": -1.329, "standard_error": 0.079, "cells": 126, "mean_from_the_stack_with_no_layer": -1.066}, "r2SCAN": {"vacuum_step_hafnia_less_silica_eV": -0.509, "slab_gap_eV": 4.339, "highest_filled_state_shares": {"Si": 0.01, "O": 0.95, "Hf": 0.03, "Ba": 0.01}, "lowest_empty_state_shares": {"Si": 0.02, "O": 0.52, "Hf": 0.34, "Ba": 0.13}, "threshold_shift_V": -1.583, "largest_force_left_eV_per_angstrom": 1.935, "dopants": {"Ba": {"effective_coordination_number": 5.74, "oxygen_bond_angstrom": 2.736, "share_of_its_oxygens_on_Si": 0.41, "share_of_its_oxygens_on_Hf": 0.72}}, "Si_O_Si_bridges": 41, "oxygens_on_one_Si": 14, "O_O_bonds": 0}, "structure_from_the_learned_potentials": {"cell_angstrom": [10.5, 10.5, 30.0], "elements": "Si O Si Si Si O O O O Si O O Si O O O O O Si O O Si O O Si Si O Si O Si O O O O Si O O Si O Si O O O Si Si O Si Si Si O Si O O O Si O O O O O O O O Si O O O O O Si O O O Hf Hf Hf Hf Hf Hf O Hf O Hf O O O O O Hf Hf O O O O Hf O O O Hf O O O O O Hf O O O O Hf Hf Hf Hf O O O O O O O O Hf O Hf O O O Hf O O O O Hf O O O O Hf O Hf O O Hf O O Ba O Ba Ba Ba Ba O Ba O O O Ba O Ba O", "tags": "1111011000111011111000110010011000100100011110010011110001100100001101111212212111112121222112222111121212112122121122111121122111221122222212221111111111111111", "positions_angstrom": [[0.854, 8.268, 12.153], [0.078, 9.596, 11.481], [4.431, 7.391, 13.487], [2.522, 7.719, 9.67], [8.864, 7.868, 6.596], [10.393, 2.654, 12.458], [2.478, 3.843, 14.232], [5.533, 2.681, 6.934], [7.373, 4.471, 6.294], [2.384, 2.802, 9.149], [0.673, 2.795, 17.7], [9.462, 4.308, 10.589], [6.139, 5.592, 15.01], [10.433, 10.126, 8.824], [5.249, 10.474, 10.826], [8.784, 0.746, 10.166], [8.443, 8.476, 10.604], [3.183, 1.599, 9.947], [7.566, 7.641, 9.542], [9.747, 3.645, 5.645], [7.304, 3.575, 8.738], [9.928, 2.061, 6.025], [1.89, 8.932, 13.178], [3.435, 9.034, 9.962], [4.35, 5.27, 9.053], [6.373, 3.944, 7.444], [1.651, 7.407, 10.98], [0.784, 9.171, 7.812], [3.167, 4.187, 8.934], [2.844, 4.613, 12.848], [1.499, 4.652, 11.883], [6.188, 0.344, 5.915], [8.029, 0.079, 7.76], [1.421, 7.861, 8.498], [0.334, 3.628, 11.29], [2.064, 2.247, 7.686], [4.922, 0.519, 8.267], [5.432, 3.726, 11.334], [10.311, 8.581, 6.675], [8.949, 4.845, 6.426], [3.718, 6.763, 9.133], [5.475, 6.294, 16.292], [3.369, 6.137, 13.172], [8.499, 4.63, 9.297], [4.748, 1.127, 9.796], [1.906, 10.106, 7.129], [2.13, 1.106, 6.552], [8.975, 9.938, 11.235], [5.07, 1.144, 6.767], [5.334, 5.141, 7.785], [4.903, 8.893, 10.668], [5.947, 6.701, 13.781], [5.515, 2.446, 10.299], [7.775, 6.024, 9.83], [7.746, 10.481, 6.154], [3.649, 1.097, 5.969], [9.071, 6.394, 5.921], [5.194, 5.056, 10.407], [3.975, 3.636, 12.148], [9.815, 1.931, 7.654], [0.899, 1.515, 5.554], [6.034, 8.118, 9.764], [9.45, 4.824, 7.983], [9.256, 0.728, 8.593], [8.181, 7.773, 8.081], [7.981, 8.925, 5.715], [8.198, 0.465, 16.15], [6.753, 3.83, 12.188], [8.751, 1.072, 5.437], [9.834, 0.319, 16.484], [4.757, 8.183, 12.096], [1.029, 2.927, 9.997], [1.727, 0.916, 20.946], [7.014, 9.09, 24.134], [1.122, 3.103, 15.79], [8.764, 6.506, 23.035], [5.261, 1.255, 23.032], [3.409, 6.858, 20.091], [5.261, 6.504, 23.036], [5.308, 6.796, 20.828], [7.25, 6.906, 19.67], [8.127, 6.841, 17.848], [8.998, 5.103, 17.024], [9.899, 0.56, 18.125], [1.76, 10.385, 24.503], [5.289, 0.969, 20.898], [0.016, 5.098, 22.555], [1.573, 6.459, 20.844], [0.013, 9.093, 24.134], [1.761, 6.505, 23.039], [0.009, 10.347, 22.55], [8.714, 3.967, 20.124], [10.461, 9.37, 16.169], [3.51, 10.342, 22.548], [0.013, 3.841, 24.136], [7.013, 2.368, 22.744], [1.76, 2.691, 24.56], [10.425, 1.51, 15.458], [4.566, 5.192, 17.704], [8.869, 0.987, 20.84], [10.399, 5.539, 18.416], [8.764, 7.942, 24.562], [7.315, 1.711, 19.057], [5.261, 10.383, 24.505], [3.409, 0.206, 20.411], [0.013, 7.623, 22.744], [3.542, 4.624, 19.499], [2.89, 3.948, 16.912], [8.76, 10.384, 24.509], [2.302, 3.127, 18.84], [8.763, 1.255, 23.034], [3.513, 9.091, 24.133], [7.102, 0.192, 20.343], [1.762, 7.945, 24.563], [3.562, 6.891, 18.138], [7.741, 5.443, 15.244], [7.014, 10.341, 22.549], [3.511, 7.617, 22.747], [2.972, 8.882, 19.856], [8.845, 6.603, 20.84], [7.386, 8.899, 19.659], [4.26, 2.859, 15.518], [0.012, 2.375, 22.741], [9.434, 2.392, 19.089], [8.471, 3.22, 17.393], [7.013, 7.618, 22.745], [8.759, 5.133, 24.506], [6.685, 1.543, 17.089], [5.31, 4.289, 14.617], [6.188, 5.402, 18.799], [5.262, 2.691, 24.558], [3.508, 5.09, 22.553], [10.347, 5.157, 20.352], [0.746, 3.351, 20.101], [7.01, 5.092, 22.55], [3.511, 2.368, 22.745], [5.26, 5.132, 24.508], [3.511, 3.84, 24.136], [8.764, 2.692, 24.562], [1.759, 1.257, 23.031], [3.27, 1.403, 18.791], [5.262, 7.942, 24.559], [7.012, 3.839, 24.134], [1.762, 5.134, 24.515], [2.69, 1.585, 15.465], [8.29, 6.03, 12.558], [10.475, 4.783, 15.673], [8.014, 1.948, 13.605], [7.146, 8.564, 16.183], [1.243, 7.313, 15.172], [1.861, 0.887, 12.859], [5.792, 10.404, 17.645], [3.45, 9.889, 16.753], [5.322, 3.174, 17.264], [8.216, 10.253, 12.572], [4.037, 8.244, 14.768], [0.059, 9.257, 20.204], [10.385, 7.268, 12.947], [6.008, 3.642, 20.508], [5.674, 1.498, 15.275]]}, "structure_after_r2SCAN": {"cell_angstrom": [10.5, 10.5, 30.0], "elements": "Si O Si Si Si O O O O Si O O Si O O O O O Si O O Si O O Si Si O Si O Si O O O O Si O O Si O Si O O O Si Si O Si Si Si O Si O O O Si O O O O O O O O Si O O O O O Si O O O Hf Hf Hf Hf Hf Hf O Hf O Hf O O O O O Hf Hf O O O O Hf O O O Hf O O O O O Hf O O O O Hf Hf Hf Hf O O O O O O O O Hf O Hf O O O Hf O O O O Hf O O O O Hf O Hf O O Hf O O Ba O Ba Ba Ba Ba O Ba O O O Ba O Ba O", "tags": "1111011000111011111000110010011000100100011110010011110001100100001101111212212111112121222112222111121212112122121122111121122111221122222212221111111111111111", "positions_angstrom": [[0.857, 8.222, 12.252], [0.053, 9.544, 11.567], [4.475, 7.316, 13.341], [2.518, 7.722, 9.679], [8.864, 7.868, 6.596], [10.435, 2.812, 12.593], [2.404, 3.845, 14.087], [5.533, 2.681, 6.934], [7.373, 4.471, 6.294], [2.384, 2.802, 9.149], [0.307, 2.741, 17.396], [9.471, 4.256, 10.557], [5.981, 5.313, 14.736], [10.433, 10.126, 8.824], [5.244, 10.471, 10.81], [8.815, 0.742, 10.176], [8.46, 8.471, 10.591], [3.174, 1.582, 9.936], [7.584, 7.632, 9.543], [9.747, 3.645, 5.645], [7.304, 3.575, 8.738], [9.928, 2.061, 6.025], [1.905, 8.862, 13.274], [3.433, 9.051, 9.898], [4.35, 5.27, 9.053], [6.373, 3.944, 7.444], [1.655, 7.456, 11.0], [0.784, 9.171, 7.812], [3.167, 4.187, 8.934], [2.822, 4.626, 12.737], [1.513, 4.719, 11.74], [6.188, 0.344, 5.915], [8.029, 0.079, 7.76], [1.421, 7.861, 8.498], [0.347, 3.638, 11.285], [2.064, 2.247, 7.686], [4.922, 0.519, 8.267], [5.435, 3.732, 11.27], [10.311, 8.581, 6.675], [8.949, 4.845, 6.426], [3.718, 6.763, 9.133], [5.093, 6.017, 15.869], [3.332, 6.136, 13.102], [8.498, 4.621, 9.294], [4.738, 1.118, 9.783], [1.906, 10.106, 7.129], [2.13, 1.106, 6.552], [8.965, 9.919, 11.254], [5.07, 1.144, 6.767], [5.334, 5.141, 7.785], [4.915, 8.89, 10.574], [5.893, 6.428, 13.492], [5.492, 2.461, 10.217], [7.802, 6.018, 9.836], [7.746, 10.481, 6.154], [3.649, 1.097, 5.969], [9.071, 6.394, 5.921], [5.22, 5.086, 10.384], [3.951, 3.646, 12.027], [9.815, 1.931, 7.654], [0.899, 1.515, 5.554], [6.055, 8.141, 9.678], [9.45, 4.824, 7.983], [9.256, 0.728, 8.593], [8.181, 7.773, 8.081], [7.981, 8.925, 5.715], [7.817, 0.387, 15.834], [6.79, 3.793, 12.062], [8.751, 1.072, 5.437], [9.429, 0.177, 16.204], [4.755, 8.113, 11.953], [1.036, 2.852, 10.032], [1.424, 1.027, 20.498], [6.677, 9.077, 23.73], [0.797, 2.96, 15.461], [8.427, 6.493, 22.632], [4.924, 1.241, 22.629], [3.065, 6.913, 19.697], [4.925, 6.491, 22.633], [4.944, 6.832, 20.451], [6.92, 6.871, 19.352], [7.802, 6.733, 17.54], [8.727, 4.946, 16.908], [9.468, 0.536, 17.832], [1.424, 10.372, 24.1], [4.933, 0.983, 20.515], [-0.32, 5.084, 22.152], [1.237, 6.515, 20.451], [-0.324, 9.08, 23.731], [1.425, 6.491, 22.636], [-0.328, 10.334, 22.147], [8.562, 4.172, 19.156], [9.865, 9.134, 16.015], [3.173, 10.329, 22.145], [-0.324, 3.828, 23.733], [6.676, 2.354, 22.341], [1.423, 2.678, 24.157], [10.154, 1.301, 15.221], [4.182, 5.127, 17.416], [8.524, 0.934, 20.412], [10.307, 5.713, 17.974], [8.427, 7.929, 24.158], [7.004, 1.998, 18.871], [4.925, 10.37, 24.102], [3.084, 0.198, 20.02], [-0.324, 7.61, 22.341], [3.097, 4.587, 19.187], [2.55, 3.78, 16.66], [8.423, 10.37, 24.106], [1.924, 3.022, 18.559], [8.427, 1.242, 22.631], [3.176, 9.077, 23.73], [6.674, 0.177, 19.8], [1.425, 7.931, 24.16], [3.19, 6.87, 17.735], [7.553, 5.331, 15.083], [6.677, 10.327, 22.146], [3.175, 7.604, 22.344], [2.652, 8.891, 19.435], [8.548, 6.476, 20.454], [7.247, 8.823, 19.416], [3.965, 2.761, 15.334], [-0.325, 2.362, 22.338], [9.13, 2.299, 18.79], [8.117, 2.98, 16.855], [6.676, 7.604, 22.342], [8.422, 5.12, 24.103], [6.487, 1.625, 16.913], [5.34, 3.893, 14.355], [5.761, 5.412, 18.505], [4.926, 2.678, 24.155], [3.172, 5.077, 22.15], [10.146, 5.271, 19.869], [0.314, 3.382, 19.76], [6.673, 5.078, 22.147], [3.174, 2.355, 22.342], [4.923, 5.119, 24.105], [3.174, 3.826, 23.733], [8.427, 2.678, 24.159], [1.423, 1.243, 22.627], [2.992, 1.362, 18.354], [4.926, 7.929, 24.156], [6.676, 3.826, 23.731], [1.425, 5.121, 24.112], [2.414, 1.492, 15.122], [8.397, 5.869, 12.58], [10.218, 4.623, 15.397], [7.958, 1.955, 13.545], [7.008, 8.433, 15.811], [0.968, 7.129, 15.396], [1.748, 0.766, 12.681], [5.815, 10.442, 17.877], [3.428, 9.875, 16.455], [5.03, 3.164, 17.05], [8.144, 10.226, 12.552], [4.35, 8.289, 14.6], [-0.391, 9.211, 19.844], [10.401, 7.2, 13.013], [5.466, 3.671, 20.225], [5.221, 1.233, 15.312]]}, "run_times": ["melt and quench of 2 cells with the learned potential PET-MAD, 64 runs (160 atoms): 2,282 to 7,462 s each on 4 vCPUs (AMD EPYC, Intel Xeon).", "r²SCAN relaxation, 126 runs (160 atoms): 100 to 864 s each on 16 vCPUs (AMD EPYC, Intel Xeon).", "HSE06 single point, 4 runs (160 atoms): 441 to 710 s each on 16 vCPUs (AMD EPYC, Intel Xeon)."]}